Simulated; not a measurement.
{"formula": "Cu3VTe3S", "space_group": "R3m", "property": "relaxed structure and formation energy", "method": {"name": "r²SCAN", "program": "dft", "known_error": "On compounds other than oxides and halides in our tests, it missed measured formation enthalpies by 0.06 eV per atom and volumes by 1.6% on average. Its competing phases and elements may have used any of our builds. Put on one zero, their energies agreed within 0.13 meV per atom in nine of ten, but about one magnetic run in fifty ended in another state."}, "notes": ["A learned potential took the relaxation's first steps, and DFT finished it. No distortion of lower symmetry was looked for, except any that an order of spins or orbitals brings, so the crystal may be unstable against one.", "The values with spin–orbit coupling rest on a further run, with no atom moved. All the others leave it out.", "The hull is built from a list of measured and predicted phases of these elements, in the same method. Most of those were relaxed by a learned potential and then loosely by DFT, which in a few left the potential's cell as it was.", "In our tests the cohesive energies of 22 transition metals missed by 0.4 eV per atom on average, and a compound carries its elements' errors in proportion.", "The formation energy is relative to fcc Cu, bcc V, trigonal Te and orthorhombic S₈.", "Our list of phases has no other structure of this formula, so none was compared.", "r²SCAN puts Cu's and Ag's filled d levels too high, so such a compound's gap is typically 0.6 to 1.1 eV too narrow, and can close."], "caution": "Some of these results are doubtful; see the notes after them.", "structure": {"cell": {"a": 8.055, "c": 10.308}, "sites": [["Cu", "9b", 0.1599, 0.8401, 0], ["V", "3a", 0, 0, 0.1677], ["Te", "9b", 0.1727, 0.8273, 0.2496], ["S", "3a", 0, 0, 0.9538]], "relaxed_in": "r²SCAN", "before_relaxation": {"source": "a calculated one, made by putting other elements into a structure from the Materials Project or the Crystallography Open Database and relaxing it with the learned potential PET-OMat", "space_group": "R3m", "cell": {"a": 8.041, "c": 10.426}, "sites": [["Cu", "9b", 0.1605, 0.8395, 0], ["V", "3a", 0, 0, 0.1679], ["Te", "9b", 0.1749, 0.8251, 0.2482], ["S", "3a", 0, 0, 0.9541]]}}, "values": {"formation_energy_eV_per_atom": -0.405, "energy_above_hull_meV_per_atom": 3, "cohesive_energy_eV_per_atom": 3.67, "band_gap_eV": 0.6, "gap_is_direct": false, "least_direct_gap_eV": 1.09, "density_g_per_cm3": 5.65, "volume_Å3_per_atom": 24.13, "magnetic_order": "none", "formation_energy_with_spin_orbit_eV_per_atom": -0.399, "band_gap_with_spin_orbit_eV": 0.56, "least_direct_gap_with_spin_orbit_eV": 1.07, "dimensions_of_bonding": 3, "is_polar": true, "nearest_neighbours_Å": {"V–S": 2.2, "Cu–S": 2.28, "V–Te": 2.55}, "neighbours": {"Cu": "1 S at 2.28 Å, 3 Te (2 at 2.56 and 1 at 2.58 Å) and 2 V at 2.82 and 2.96 Å [CuSTe₃ tetrahedron, angles 106 to 113°]", "V": "1 S at 2.20 Å, 3 Te at 2.55 Å and 6 Cu (3 at 2.82 and 3 at 2.96 Å) [VSTe₃ tetrahedron]", "Te": "1 V at 2.55 Å and 3 Cu (2 at 2.56 and 1 at 2.58 Å)", "S": "1 V at 2.20 Å and 3 Cu at 2.28 Å"}, "shortest_distances_of_other_pairs_Å": {"Cu–Cu": 3.86}, "lowest_mixture_of_other_formulas": [{"formula": "Cu3VTe4", "space_group": "P-43m", "share_of_atoms": 0.667, "formation_energy_eV_per_atom": -0.304, "structure_is_from": "the Materials Project"}, {"formula": "Cu3VTeS3", "space_group": "R3m", "share_of_atoms": 0.333, "formation_energy_eV_per_atom": -0.617, "structure_is_from": "our own calculations"}], "energy_above_that_mixture_meV_per_atom": 3}, "notes_on_the_results": {"notes": ["With a gap as narrow as this crystal's, r²SCAN can put the wrong valley lowest, as it does in Ge.", "Through its 3 Te and 1 S, Cu shares edges with 2 V, and corners with 8 Cu (Cu–S/Te–Cu 108 to 116°). Through its 3 Te and 1 S, V shares edges with 6 Cu.", "The relaxed crystal is itself among the listed phases, one built by analogy with a form of Cu₃VTe₃Se.", "No lower state came from starting with parallel spins.", "The band gap is indirect, from the zone-boundary point k = (0, 0, 1.5) to the zone-boundary point k = (0.5, 0, 0.5). The least direct gap lies at a point near k = (0, 0.39, 1.11). Here k is in the reciprocal axes of the conventional cell."]}, "run_times": {"relaxation_and_ground_state": ["r²SCAN single point, 6 runs (8 atoms): from 11 s (54 k-points) to 21 s (54 k-points, spin-polarised) on 4 vCPUs, summing to 1.7 min.", "r²SCAN relaxation (8 atoms, 108 k-points, 6 steps): 20 s on 4 vCPUs (AMD EPYC).", "r²SCAN single point with band energies, 2 runs (8 atoms, 112 k-points): 28 s (bands at 102 k-points) and 30 s (bands at 47 k-points) on 4 vCPUs.", "r²SCAN+SOC single point with band energies (8 atoms, 54 k-points, bands at 10 k-points): 30 s on 4 vCPUs (AMD EPYC).", "Together these used 14 vCPU-minutes."]}}